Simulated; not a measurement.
{"formula": "CaLaPt2Si2", "space_group": "P-3m1", "property": "orbital make-up of the electronic states", "method": {"name": "r²SCAN, with Löwdin's projections of the states", "program": "our DFT code", "known_error": "In our tests on 61 crystals, our DFT code and VASP agreed within 0.05 eV on a centre and 1 point on a share nine times in ten, but another choice of orbitals often changes a share by 10 to 60% of itself, and typically moves a centre by 0.1 eV, or by 0.3 for an early metal's d and 0.7 for a metal's p."}, "notes": ["Our DFT code projects the states on free atoms' orbitals, made orthogonal by Löwdin's method, and our own script averages over energy, so counts and shares are approximate.", "A shell's centre is the mean energy of the middle 80% of its filled states, over all its element's atoms, and its marks are the means around their 10% and 90% points. Its count includes its share of the bonds, so a formally empty shell has one too.", "Energies are from the Fermi level, and states are counted down to −12 eV, or −17 for La 5d and Si 3p. A shell may have gaps between its marks, so its centre is a mean and needn't be a level. Weight in a distant band can pull a mark far out, and the centre too.", "Densities of states are of both spins, and are converged to about 5%, except beside narrow peaks and in dips. Those at the Fermi level are averaged over about 0.1 eV, so beside a steep edge they take in its tail.", "The rest of the states lies in shells that aren't named, such as most elements' outer s, or in no orbital, as between the atoms. Most metals' empty p shells aren't projected on, so their neighbours' counts and shares take in part of that weight.", "The empty d shell of Ca is projected on for the shares, and not for the counts.", "The d shells of Ca and La are wide enough to take in part of the neighbours' states, so their weight in the filled states and at the Fermi level can be too high.", "The f shell of La is empty in the free atom, so its count is mixed in from other states, and its weight in the filled states and at the Fermi level depends much on the projection.", "These states are calculated without spin–orbit coupling, which would split Pt 5d."], "values": {"filled_shells": {"La 5d": {"electrons_per_atom": 2.0, "centre_eV": -2.64, "lower_mark_eV": -7.2, "upper_mark_eV": -0.3}, "La 4f": {"electrons_per_atom": 0.2, "centre_eV": -1.97, "lower_mark_eV": -5.1, "upper_mark_eV": -0.2}, "Pt 5d": {"electrons_per_atom": 9.0, "centre_eV": -3.81, "lower_mark_eV": -5.4, "upper_mark_eV": -2.2}, "Si 3p": {"electrons_per_atom": 3.1, "centre_eV": -2.95, "lower_mark_eV": -5.4, "upper_mark_eV": -0.3}}, "states_at_the_fermi_level_per_eV_per_atom": 0.78, "mean_states_per_eV_per_atom_in_ranges_from_the_fermi_level": {"−1.5 to 0 eV": 0.59, "−0.3 to 0 eV": 0.69, "0 to 0.3 eV": 0.73, "0 to 1.5 eV": 0.52}, "shares_at_the_fermi_level_percent": {"Si 3p": 39, "La 5d": 20, "Pt 5d": 20, "Ca 3d": 9, "La 4f": 3, "the rest": 10}, "states_at_the_fermi_level_per_eV_per_atom_of_its_element": {"Ca 3d": 0.41, "La 5d": 0.93, "La 4f": 0.13, "Pt 5d": 0.46, "Si 3p": 0.92}}, "structure": {"cell": {"a": 4.144, "c": 8.756}, "sites": [["Ca", "1a", 0, 0, 0], ["La", "1b", 0, 0, 0.5], ["Pt", "2d", "1/3", "2/3", 0.2451], ["Si", "2d", "1/3", "2/3", 0.7544]], "relaxed_in": "r²SCAN", "starting_structure": "a calculated one from the Alexandria database"}, "ground_state": {"method": "r²SCAN", "program": "our DFT code", "energy_above_hull_meV_per_atom": 56, "magnetic_order": "none"}, "notes_on_the_results": {"notes": ["Within 1.5 eV of the Fermi level the density of states, per eV and atom and averaged over about 0.1 eV, is highest (0.86) at +0.05 eV. It stays above half of that from −1.28 to +1.08 eV. Within 1.5 eV of the Fermi level it is lowest (0.24) at the lower end of that range."]}, "run_times": {"this_property": ["Our DFT code, r²SCAN single point with density of states, 2 runs (6 atoms, 400 k-points, 2,592-point k-mesh for the density of states): 6 to 10 s each on 16 vCPUs.", "Of these, the runs added for the analysis of the shells (methods run: r²SCAN) used 2.7 vCPU-minutes.", "Of these, the runs added for the analysis of the Fermi level (methods run: r²SCAN) used 96 vCPU-seconds.", "A calculation may also rest on runs that weren't added for it."]}}